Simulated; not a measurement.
{"formula": "Hf3PtN", "space_group": "Cmcm", "property": "orbital make-up of the electronic states", "method": {"name": "r²SCAN, with Löwdin's projections of the states", "program": "our DFT code", "known_error": "In our tests on 61 crystals, our DFT code and VASP agreed within 0.05 eV on a centre and 1 point on a share nine times in ten, but another choice of orbitals often changes a share by 10 to 60% of itself, and typically moves a centre by 0.1 eV, or by 0.3 for an early metal's d and 0.7 for a metal's p."}, "notes": ["Our DFT code projects the states on free atoms' orbitals, made orthogonal by Löwdin's method, and our own script averages over energy, so counts and shares are approximate.", "A shell's centre is the mean energy of the middle 80% of its filled states, over all its element's atoms, and its marks are the means around their 10% and 90% points. Its count includes its share of the bonds, so a formally empty shell has one too.", "What a shell has below the lowest energy that is counted, as in the 2s bands of N, O and F, is left out, so its count can be short.", "Energies are from the Fermi level, and states are counted down to −12 eV. A shell may have gaps between its marks, so its centre is a mean and needn't be a level. Weight in a distant band can pull a mark far out, and the centre too.", "Densities of states are of both spins, and are converged to about 5%, except beside narrow peaks and in dips. Those at the Fermi level are averaged over about 0.1 eV, so beside a steep edge they take in its tail.", "The rest of the states lies in shells that aren't named, such as most elements' outer s, or in no orbital, as between the atoms. Most metals' empty p shells aren't projected on, so their neighbours' counts and shares take in part of that weight.", "These states are calculated without spin–orbit coupling, which would split Hf 5d and Pt 5d."], "structure": {"cell": {"a": 3.313, "b": 11.316, "c": 8.791}, "sites": [["Hf", "4c", 0, 0.0522, 0.25], ["Hf", "8f", 0, 0.3699, 0.0548], ["Pt", "4c", 0, 0.749, 0.25], ["N", "4a", 0, 0, 0]], "relaxed_in": "r²SCAN", "starting_structure": "a calculated one from the Alexandria database"}, "values": {"filled_shells": {"Hf 5d": {"electrons_per_atom": 2.8, "centre_eV": -2.77, "lower_mark_eV": -6.0, "upper_mark_eV": -0.5}, "Pt 5d": {"electrons_per_atom": 8.8, "centre_eV": -4.3, "lower_mark_eV": -5.2, "upper_mark_eV": -2.8}, "N 2p": {"electrons_per_atom": 4.1, "centre_eV": -5.26, "lower_mark_eV": -6.7, "upper_mark_eV": -3.3}}, "states_at_the_fermi_level_per_eV_per_atom": 0.43, "mean_states_per_eV_per_atom_in_ranges_from_the_fermi_level": {"−1.5 to 0 eV": 0.59, "−0.3 to 0 eV": 0.43, "0 to 0.3 eV": 0.43, "0 to 1.5 eV": 0.55}, "shares_at_the_fermi_level_percent": {"Hf 5d": 74, "Pt 5d": 11, "N 2p": 3, "the rest": 12}, "states_at_the_fermi_level_per_eV_per_atom_of_its_element": {"Hf 5d": 0.53, "Pt 5d": 0.23, "N 2p": 0.055}}, "ground_state": {"method": "r²SCAN", "program": "our DFT code", "energy_above_hull_meV_per_atom": 0, "magnetic_order": "none"}, "notes_on_the_results": {"notes": ["Within 1.5 eV of the Fermi level the density of states, per eV and atom and averaged over about 0.1 eV, is highest (0.76) at −0.75 eV. Within 1.5 eV of the Fermi level it is lowest (0.42) at +0.10 eV."]}, "run_times": {"this_property": ["Our DFT code, r²SCAN single point with density of states (10 atoms, 484 k-points, 3,528-point k-mesh for the density of states): 57 s on 16 vCPUs (AMD EPYC)."]}}